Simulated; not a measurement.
{"formula": "SrPd(PO4)2", "space_group": "P-3", "property": "band gap", "method": {"name": "HSE06, without phonons or spin–orbit coupling, but for the values that name the coupling", "program": "dft", "known_error": "We have no test on such crystals, and in our tests on nine compounds of Pd, Pt or Ir without moments, none an oxide, fluoride or chloride, HSE06 missed the measured gap by 0.3 eV on average, either way."}, "notes": ["If this gap lies between the filled and the empty d levels of Pd, excitations within that shell can absorb light far below it.", "HSE06's band edges were sought on its k-mesh, at points where the ground state's bands lie at or near their edges, and where its own levels pointed to a narrower gap. So a place that symmetry doesn't fix is usually taken from those bands, and is only rough.", "Coordinates of k are in the reciprocal axes of the conventional cell."], "caution": "The crystal's structure or ground state is in some doubt; see the notes after the results.", "values": {"band_gap_eV": 3.31, "gap_type": "indirect", "valence_top_at": "H", "conduction_bottom_at": "M", "least_direct_gap_eV": 3.43, "least_direct_gap_at": "near k = (0.42, −0.31, 0.29)", "band_gap_with_spin_orbit_eV": 3.3}, "structure": {"cell": {"a": 4.743, "c": 7.427}, "sites": [["Sr", "1a", 0, 0, 0], ["Pd", "1b", 0, 0, 0.5], ["P", "2d", "1/3", "2/3", 0.2698], ["O", "2d", "1/3", "2/3", 0.066], ["O", "6g", 0.037, 0.3401, 0.3311]], "relaxed_in": "r²SCAN", "starting_structure": "a calculated one from the Alexandria database"}, "ground_state": {"method": "r²SCAN", "program": "dft", "energy_above_hull_meV_per_atom": 20, "band_gap_eV": 2.13, "magnetic_order": "none"}, "notes_on_the_results": {"notes": ["The gap with spin–orbit coupling is HSE06's, less the 0.01 eV that the coupling takes from the gap in r²SCAN on this structure.", "The remaining notes are on the crystal's structure and ground state.", "Another structure of this formula, one built by analogy with a form of SrSnP₂O₈, in space group C2/c, lies 16 meV per atom below the crystal."]}, "run_times": {"this_property": ["HSE06 single point with band energies (12 atoms, 75 k-points, bands at 7 k-points): 18 s on 16 vCPUs (AMD EPYC).", "r²SCAN+SOC single point with band energies (12 atoms, 75 k-points, with a search for the band edges over many further k-points): 9 s on 16 vCPUs (AMD EPYC).", "Together these used 7.2 vCPU-minutes.", "Of these, the runs added for a study of the band edges with spin–orbit coupling (methods run: r²SCAN+SOC) used 2.4 vCPU-minutes.", "A calculation may also rest on runs that weren't added for it."]}}